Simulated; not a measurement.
{"formula": "WRuPd", "space_group": "Cmcm", "property": "Mössbauer parameters", "of": {"nucleus": "99Ru"}, "method": {"name": "r²SCAN", "program": "dft", "known_error": "In our tests its isomer shifts missed 11 measured ones by 0.06 mm/s on average, of a range of 1.9."}, "notes": ["The parameters are for atoms at rest. Velocities are for the γ ray of 89.4 keV. The coupling is eQVzz, for the excited level's tabulated quadrupole moment Q of +231 mb (Stone, IAEA, INDC(NDS)-0833, 2021).", "The isomer shift is against Ru metal, from the density at the nucleus by a straight line that is fitted to the measured shifts of 11 sites. Four of those are complex ions, which we calculated in salts of our own choice. We haven't compared this nucleus's calculated couplings with measured ones.", "Spin–orbit coupling is left out, which can move the gradients at and beside W. In our tests it moved some heavy elements' by next to nothing, and Bi's in Bi₂Se₃ by over half.", "Where the asymmetry is near 1, the signs and Vzz's axis say little."], "values": {"sites": {"Ru": {"isomer_shift_mm_per_s": 0.0, "quadrupole_coupling_mm_per_s": -0.21, "Vzz_1e21_V_per_m2": -2.75, "asymmetry": 0.89, "Vzz_axis": "along c"}}}, "structure": {"cell": {"a": 2.832, "b": 14.143, "c": 4.389}, "sites": [["W", "4c", 0, 0.1021, 0.25], ["Ru", "4c", 0, 0.4416, 0.25], ["Pd", "4c", 0, 0.7728, 0.25]], "relaxed_in": "r²SCAN", "starting_structure": "a calculated one from the Alexandria database"}, "ground_state": {"method": "r²SCAN", "program": "dft", "energy_above_hull_meV_per_atom": 64, "magnetic_order": "none"}, "notes_on_the_results": {"notes": ["By Löwdin's projections, Ru's d orbitals hold 7.28 electrons, and dxy + dx²−y² − (dxz + dyz)/2 − dz² is 0.00, with z along the axis of Vzz. These counts move charge from anions to cations, so they compare only between sites with like neighbours, and to about 0.03 electron. A positive imbalance makes Vzz more positive, but uneven p orbitals, which aren't counted, often outweigh it."]}, "run_times": {"this_property": ["r²SCAN single point with electric field gradients, 2 runs (6 atoms): 12 s (2,304 k-points) and 15 s (4,160 k-points) on 16 vCPUs (AMD EPYC).", "r²SCAN single point (6 atoms, 1,080 k-points): 15 s on 4 vCPUs (AMD EPYC).", "Together these used 8.2 vCPU-minutes."]}}